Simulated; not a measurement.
{"formula": "RbTlB2Br8", "space_group": "R-3", "property": "electric field gradients and quadrupole couplings", "method": {"name": "r²SCAN+rVV10", "program": "dft", "known_error": "In our tests on 74 crystals, 83 quadrupole couplings of various elements lay typically 10% from the measured ones, and within 25% four times in five, though small ones can be far off."}, "notes": ["The gradients are for atoms at rest. Vzz is the tensor's principal value of largest size. A coupling is the size of eQVzz/h, for the isotope's tabulated quadrupole moment Q (Stone, IAEA, INDC(NDS)-0833, 2021). A site's number counts its element's sites in the structure's order.", "Spin–orbit coupling is left out, which can move the gradients at and beside Tl. In our tests it moved some heavy elements' by next to nothing, and Bi's in Bi₂Se₃ by over half.", "We haven't compared a gradient at Tl with measurement, so the known error doesn't cover it.", "The remaining notes are on the crystal's structure and ground state.", "Without spin–orbit coupling, the gap in r²SCAN+rVV10 of a halide of Tl or Pb is typically about 10% too narrow.", "With spin–orbit coupling a gap in r²SCAN+rVV10 is usually too narrow, so it needn't be nearer the real one than the gap without."], "structure": {"cell": {"a": 6.733, "c": 27.868}, "sites": [["Rb", "3a", 0, 0, 0], ["Tl", "3b", 0, 0, 0.5], ["B", "6c", 0, 0, 0.2384], ["Br", "6c", 0, 0, 0.1665], ["Br", "18f", 0.0167, 0.4403, 0.9305]], "relaxed_in": "r²SCAN+rVV10", "starting_structure": "a calculated one from the Alexandria database"}, "values": {"sites": {"Rb": {"Vzz_1e21_V_per_m2": 0.28, "asymmetry": 0.0, "isotope": "87Rb", "quadrupole_coupling_size_MHz": 0.919, "highest_NQR_line_MHz": 0.46}, "Tl": {"Vzz_1e21_V_per_m2": -7.6, "asymmetry": 0.0}, "B": {"Vzz_1e21_V_per_m2": -0.2, "asymmetry": 0.0, "isotope": "11B", "quadrupole_coupling_size_MHz": 0.198, "highest_NQR_line_MHz": 0.099}, "Br1": {"Vzz_1e21_V_per_m2": 49.0, "asymmetry": 0.0, "Vzz_axis": "along c (towards a neighbouring B)", "isotope": "79Br", "quadrupole_coupling_size_MHz": 366, "highest_NQR_line_MHz": 183}, "Br2": {"Vzz_1e21_V_per_m2": 45.3, "asymmetry": 0.11, "Vzz_axis": "towards a neighbouring B", "isotope": "79Br", "quadrupole_coupling_size_MHz": 338, "highest_NQR_line_MHz": 169}}}, "ground_state": {"method": "r²SCAN+rVV10", "program": "dft", "energy_above_hull_meV_per_atom": 6, "magnetic_order": "none"}, "notes_on_the_results": {"notes": ["By Löwdin's projections, Br1's p orbital along the axis of Vzz holds 1.40 electrons, and the two across it 1.89 each on average; Br2's p orbital along the axis of Vzz holds 1.42 electrons, and the two across it 1.90 each on average. These counts move charge from anions to cations, so they compare only between sites with like neighbours, and to about 0.03 electron. In our tests such counts followed large changes of a gradient, but not always those of about 10%."]}, "run_times": {"this_property": ["r²SCAN+rVV10 single point with electric field gradients (12 atoms, 108 k-points): 17 s on 4 vCPUs (AMD EPYC).", "r²SCAN+rVV10 single point (12 atoms, 108 k-points): 18 s on 4 vCPUs (AMD EPYC).", "Together these used 2.3 vCPU-minutes."]}}